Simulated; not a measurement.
{"material": "amorphous Sc₀.₅Zr₀.₅O₁.₅N₀.₁₇ on GaN", "family": "amorphous insulators on GaN and silicon carbide", "design": {"channel": "GaN", "host": "Sc", "guest": "Zr", "share": 0.5, "nitrogen": 0.1}, "what": "one periodic stack of partly crystallised Sc₀.₅Zr₀.₅O₁.₅N₀.₁₇ and GaN(0001), with two interfaces", "formula": "Ga120Sc20Zr20H18N128O67", "method": "Quenched from the melt with the learned potential PET-MAD, and partly relaxed in r²SCAN with the channel's inner planes held. The barriers use this stack's line-up, HSE06 edges for the channel, and dielectric-dependent PBE0 edges for the vibrating glass. The channel is two mirrored halves, whose backs are capped with hydrogen and face each other across a gap.", "check_against_measurements": {"summary": "Barriers for holes were compared with 18 photoemission values from three groups, mostly of simple oxides on GaN. A change of insulator within one group's values was 0.63 eV off, against 1.03 eV for predicting no change, but among the metal oxides alone it was hardly better than predicting no change. Barriers for electrons failed the same check (1.6 eV off, no better than no change), and oxynitrides, the interface's own dipole and the other properties are unchecked.", "properties": {"barrier for holes": {"bar": "missed, with an error in a change of 0.63 eV, where 0.5 was allowed and predicting no change gives 1.03", "least_change_taken_as_resolved": "0.65 eV"}}, "failed": {"barrier for electrons": "an error in a change of 1.63 eV, against a bar of 0.50 and 1.60 for predicting no change"}}, "known_limit": "Against 12 measured cases on GaN and SiC, ten of this method's conduction edges were within about 0.8 eV, as often high as low. MgO's was about 3 eV too low, and that of an oxide of Al and Ti 1.5 eV too high. So a change in the barrier for electrons between insulators was no better than predicting none.", "caveats": ["By our own rule, a cell is partly crystallised if its cations' strongest Bragg peak is over half a perfect crystal's. Glassy ones have 0.15 to 0.4 of it, and some lie between.", "The hybrid's gaps of these glasses can miss those of real films by about 2 eV either way. Silica's is 9.9 eV against a measured 8.9 (Afanas'ev and Stesmans, 2000), and MgO's barriers on GaN are 2.3 eV for holes and 0.1 for electrons, against a measured 1.2 and 2.8 (Supardan and colleagues, 2019)."], "against_photoemission": "This very pair wasn't compared. In the check's ZrO₂ on GaN, the insulator's conduction edge over the channel's valence edge is 0.32 eV below one group's measured value, and the barrier for holes is 0.75 eV above one group's measured value. Nitrogen moves the valence edge, and this design may miss by another amount.", "quench_ps": 13.8, "partly_crystallised": true, "strongest_bragg_peak_of_the_cations": 0.502, "barriers_ev": {"electrons": 0.875, "holes": 0.779}, "r2scan_gap_at_one_k_point_ev": 1.799, "largest_force_left_ev_angstrom": 0.07, "structure_from_learned_potential": {"lattice_angstrom": [[9.567, 5.524, 0.0], [-9.567, 5.524, 0.0], [0.0, 0.0, 44.598]], "sites_fractional": [["Ga", 0.9963, 0.4977, 0.6296], ["Ga", 0.1653, 0.8327, 0.6291], ["Ga", 0.001, 0.002, 0.6266], ["Ga", 0.17, 0.335, 0.6295], ["Ga", 0.3312, 0.6642, 0.6292], ["Ga", 0.3335, 0.1654, 0.6297], ["Ga", 0.5004, 0.4992, 0.6306], ["Ga", 0.6666, 0.834, 0.6272], ["Ga", 0.4944, 0.9984, 0.63], ["Ga", 0.6657, 0.333, 0.6284], ["Ga", 0.833, 0.6671, 0.6295], ["Ga", 0.8323, 0.1706, 0.6254], ["N", 0.1646, 0.6644, 0.6153], ["N", 0.3303, 0.9993, 0.6146], ["N", 0.1694, 0.1688, 0.6144], ["N", 0.3356, 0.5005, 0.6149], ["N", 0.4982, 0.8329, 0.615], ["N", 0.4986, 0.3328, 0.6152], ["N", 0.6657, 0.6662, 0.6152], ["N", 0.8324, 0.0013, 0.6138], ["N", 0.6609, 0.1642, 0.6142], ["N", 0.8312, 0.5, 0.6145], ["N", 0.9988, 0.8335, 0.6146], ["N", 0.004, 0.336, 0.6146], ["Ga", 0.1664, 0.6662, 0.5713], ["Ga", 0.333, 0.0001, 0.571], ["Ga", 0.1679, 0.1677, 0.5708], ["Ga", 0.3341, 0.5001, 0.5712], ["Ga", 0.4994, 0.8334, 0.571], ["Ga", 0.4995, 0.3333, 0.5712], ["Ga", 0.6663, 0.6658, 0.5711], ["Ga", 0.8331, 0.9998, 0.5701], ["Ga", 0.6648, 0.166, 0.5705], ["Ga", 0.8332, 0.5001, 0.5709], ["Ga", 0.9999, 0.8329, 0.5708], ["Ga", 0.0017, 0.3347, 0.5707], ["N", 0.0, 0.5, 0.5565], ["N", 0.1667, 0.8333, 0.5565], ["N", 0.0, 0.0, 0.5565], ["N", 0.1667, 0.3333, 0.5565], ["N", 0.3333, 0.6667, 0.5565], ["N", 0.3333, 0.1667, 0.5565], ["N", 0.5, 0.5, 0.5565], ["N", 0.6667, 0.8333, 0.5565], ["N", 0.5, 0.0, 0.5565], ["N", 0.6667, 0.3333, 0.5565], ["N", 0.8333, 0.6667, 0.5565], ["N", 0.8333, 0.1667, 0.5565], ["Ga", 0.0, 0.5, 0.5126], ["Ga", 0.1667, 0.8333, 0.5126], ["Ga", 0.0, 0.0, 0.5126], ["Ga", 0.1667, 0.3333, 0.5126], ["Ga", 0.3333, 0.6667, 0.5126], ["Ga", 0.3333, 0.1667, 0.5126], ["Ga", 0.5, 0.5, 0.5126], ["Ga", 0.6667, 0.8333, 0.5126], ["Ga", 0.5, 0.0, 0.5126], ["Ga", 0.6667, 0.3333, 0.5126], ["Ga", 0.8333, 0.6667, 0.5126], ["Ga", 0.8333, 0.1667, 0.5126], ["N", 0.1667, 0.6667, 0.4983], ["N", 0.3333, 1.0, 0.4983], ["N", 0.1667, 0.1667, 0.4983], ["N", 0.3333, 0.5, 0.4983], ["N", 0.5, 0.8333, 0.4983], ["N", 0.5, 0.3333, 0.4983], ["N", 0.6667, 0.6667, 0.4983], ["N", 0.8333, 1.0, 0.4983], ["N", 0.6667, 0.1667, 0.4983], ["N", 0.8333, 0.5, 0.4983], ["N", 0.0, 0.8333, 0.4983], ["N", 1.0, 0.3333, 0.4983], ["Ga", 0.1667, 0.6667, 0.4544], ["Ga", 0.3333, 1.0, 0.4544], ["Ga", 0.1667, 0.1667, 0.4544], ["Ga", 0.3333, 0.5, 0.4544], ["Ga", 0.5, 0.8333, 0.4544], ["Ga", 0.5, 0.3333, 0.4544], ["Ga", 0.6667, 0.6667, 0.4544], ["Ga", 0.8333, 1.0, 0.4544], ["Ga", 0.6667, 0.1667, 0.4544], ["Ga", 0.8333, 0.5, 0.4544], ["Ga", 0.0, 0.8333, 0.4544], ["Ga", 1.0, 0.3333, 0.4544], ["N", 0.0, 0.5, 0.4401], ["N", 0.1667, 0.8333, 0.4401], ["N", 0.0, 0.0, 0.4401], ["N", 0.1667, 0.3333, 0.4401], ["N", 0.3333, 0.6667, 0.4401], ["N", 0.3333, 0.1667, 0.4401], ["N", 0.5, 0.5, 0.4401], ["N", 0.6667, 0.8333, 0.4401], ["N", 0.5, 0.0, 0.4401], ["N", 0.6667, 0.3333, 0.4401], ["N", 0.8333, 0.6667, 0.4401], ["N", 0.8333, 0.1667, 0.4401], ["Ga", 0.0, 0.5, 0.3962], ["Ga", 0.1667, 0.8333, 0.3962], ["Ga", 0.0, 0.0, 0.3962], ["Ga", 0.1667, 0.3333, 0.3962], ["Ga", 0.3333, 0.6667, 0.3962], ["Ga", 0.3333, 0.1667, 0.3962], ["Ga", 0.5, 0.5, 0.3962], ["Ga", 0.6667, 0.8333, 0.3962], ["Ga", 0.5, 0.0, 0.3962], ["Ga", 0.6667, 0.3333, 0.3962], ["Ga", 0.8333, 0.6667, 0.3962], ["Ga", 0.8333, 0.1667, 0.3962], ["N", 0.1667, 0.6667, 0.3818], ["N", 0.3333, 1.0, 0.3818], ["N", 0.1667, 0.1667, 0.3818], ["N", 0.3333, 0.5, 0.3818], ["N", 0.5, 0.8333, 0.3818], ["N", 0.5, 0.3333, 0.3818], ["N", 0.6667, 0.6667, 0.3818], ["N", 0.8333, 1.0, 0.3818], ["N", 0.6667, 0.1667, 0.3818], ["N", 0.8333, 0.5, 0.3818], ["N", 0.0, 0.8333, 0.3818], ["N", 1.0, 0.3333, 0.3818], ["H", 0.3333, 1.0, 0.359], ["H", 0.1667, 0.1667, 0.359], ["H", 0.3333, 0.5, 0.359], ["H", 0.5, 0.8333, 0.359], ["H", 0.6667, 0.6667, 0.359], ["H", 0.6667, 0.1667, 0.359], ["H", 0.8333, 0.5, 0.359], ["H", 0.0, 0.8333, 0.359], ["H", 1.0, 0.3333, 0.359], ["Ga", 0.004, 0.5009, 0.0011], ["Ga", 0.1674, 0.834, 0.9997], ["Ga", 0.0048, 0.0021, 0.9987], ["Ga", 0.1717, 0.3336, 0.9991], ["Ga", 0.3351, 0.6651, 0.999], ["Ga", 0.3364, 0.168, 0.9989], ["Ga", 0.5031, 0.4999, 0.9973], ["Ga", 0.6694, 0.8321, 0.001], ["Ga", 0.5016, 0.0007, 0.0004], ["Ga", 0.6656, 0.3314, 0.0015], ["Ga", 0.8343, 0.6707, 0.9994], ["Ga", 0.835, 0.1678, 0.9997], ["N", 0.1693, 0.6677, 0.0141], ["N", 0.3346, 0.9992, 0.0136], ["N", 0.1691, 0.1682, 0.0143], ["N", 0.335, 0.4998, 0.0138], ["N", 0.5011, 0.8329, 0.0138], ["N", 0.5015, 0.3342, 0.0143], ["N", 0.6674, 0.6663, 0.0149], ["N", 0.8358, 0.0018, 0.0138], ["N", 0.6689, 0.1659, 0.0146], ["N", 0.8358, 0.5009, 0.0136], ["N", 0.0024, 0.8348, 0.0145], ["N", 0.0029, 0.3331, 0.0134], ["Ga", 0.1676, 0.6673, 0.0581], ["Ga", 0.3332, 0.0001, 0.0578], ["Ga", 0.167, 0.1669, 0.0578], ["Ga", 0.3339, 0.4999, 0.0576], ["Ga", 0.5, 0.833, 0.058], ["Ga", 0.4996, 0.3338, 0.0579], ["Ga", 0.6663, 0.6659, 0.0581], ["Ga", 0.8341, 0.0002, 0.0579], ["Ga", 0.6671, 0.1664, 0.0585], ["Ga", 0.8337, 0.5006, 0.058], ["Ga", 0.0003, 0.8337, 0.058], ["Ga", 0.0009, 0.3331, 0.058], ["N", 0.0, 0.5, 0.0726], ["N", 0.1667, 0.8333, 0.0726], ["N", 0.0, 0.0, 0.0726], ["N", 0.1667, 0.3333, 0.0726], ["N", 0.3333, 0.6667, 0.0726], ["N", 0.3333, 0.1667, 0.0726], ["N", 0.5, 0.5, 0.0726], ["N", 0.6667, 0.8333, 0.0726], ["N", 0.5, 0.0, 0.0726], ["N", 0.6667, 0.3333, 0.0726], ["N", 0.8333, 0.6667, 0.0726], ["N", 0.8333, 0.1667, 0.0726], ["Ga", 0.0, 0.5, 0.1165], ["Ga", 0.1667, 0.8333, 0.1165], ["Ga", 0.0, 0.0, 0.1165], ["Ga", 0.1667, 0.3333, 0.1165], ["Ga", 0.3333, 0.6667, 0.1165], ["Ga", 0.3333, 0.1667, 0.1165], ["Ga", 0.5, 0.5, 0.1165], ["Ga", 0.6667, 0.8333, 0.1165], ["Ga", 0.5, 0.0, 0.1165], ["Ga", 0.6667, 0.3333, 0.1165], ["Ga", 0.8333, 0.6667, 0.1165], ["Ga", 0.8333, 0.1667, 0.1165], ["N", 0.1667, 0.6667, 0.1308], ["N", 0.3333, 1.0, 0.1308], ["N", 0.1667, 0.1667, 0.1308], ["N", 0.3333, 0.5, 0.1308], ["N", 0.5, 0.8333, 0.1308], ["N", 0.5, 0.3333, 0.1308], ["N", 0.6667, 0.6667, 0.1308], ["N", 0.8333, 1.0, 0.1308], ["N", 0.6667, 0.1667, 0.1308], ["N", 0.8333, 0.5, 0.1308], ["N", 0.0, 0.8333, 0.1308], ["N", 1.0, 0.3333, 0.1308], ["Ga", 0.1667, 0.6667, 0.1747], ["Ga", 0.3333, 1.0, 0.1747], ["Ga", 0.1667, 0.1667, 0.1747], ["Ga", 0.3333, 0.5, 0.1747], ["Ga", 0.5, 0.8333, 0.1747], ["Ga", 0.5, 0.3333, 0.1747], ["Ga", 0.6667, 0.6667, 0.1747], ["Ga", 0.8333, 1.0, 0.1747], ["Ga", 0.6667, 0.1667, 0.1747], ["Ga", 0.8333, 0.5, 0.1747], ["Ga", 0.0, 0.8333, 0.1747], ["Ga", 1.0, 0.3333, 0.1747], ["N", 0.0, 0.5, 0.1891], ["N", 0.1667, 0.8333, 0.1891], ["N", 0.0, 0.0, 0.1891], ["N", 0.1667, 0.3333, 0.1891], ["N", 0.3333, 0.6667, 0.1891], ["N", 0.3333, 0.1667, 0.1891], ["N", 0.5, 0.5, 0.1891], ["N", 0.6667, 0.8333, 0.1891], ["N", 0.5, 0.0, 0.1891], ["N", 0.6667, 0.3333, 0.1891], ["N", 0.8333, 0.6667, 0.1891], ["N", 0.8333, 0.1667, 0.1891], ["Ga", 0.0, 0.5, 0.2329], ["Ga", 0.1667, 0.8333, 0.2329], ["Ga", 0.0, 0.0, 0.2329], ["Ga", 0.1667, 0.3333, 0.2329], ["Ga", 0.3333, 0.6667, 0.2329], ["Ga", 0.3333, 0.1667, 0.2329], ["Ga", 0.5, 0.5, 0.2329], ["Ga", 0.6667, 0.8333, 0.2329], ["Ga", 0.5, 0.0, 0.2329], ["Ga", 0.6667, 0.3333, 0.2329], ["Ga", 0.8333, 0.6667, 0.2329], ["Ga", 0.8333, 0.1667, 0.2329], ["N", 0.1667, 0.6667, 0.2473], ["N", 0.3333, 1.0, 0.2473], ["N", 0.1667, 0.1667, 0.2473], ["N", 0.3333, 0.5, 0.2473], ["N", 0.5, 0.8333, 0.2473], ["N", 0.5, 0.3333, 0.2473], ["N", 0.6667, 0.6667, 0.2473], ["N", 0.8333, 1.0, 0.2473], ["N", 0.6667, 0.1667, 0.2473], ["N", 0.8333, 0.5, 0.2473], ["N", 0.0, 0.8333, 0.2473], ["N", 1.0, 0.3333, 0.2473], ["H", 0.3333, 1.0, 0.2702], ["H", 0.1667, 0.1667, 0.2702], ["H", 0.3333, 0.5, 0.2702], ["H", 0.5, 0.8333, 0.2702], ["H", 0.6667, 0.6667, 0.2702], ["H", 0.6667, 0.1667, 0.2702], ["H", 0.8333, 0.5, 0.2702], ["H", 0.0, 0.8333, 0.2702], ["H", 1.0, 0.3333, 0.2702], ["O", 0.2013, 0.3433, 0.671], ["N", 0.1622, 0.7734, 0.7293], ["O", 0.2161, 0.514, 0.7323], ["O", 0.3432, 0.6549, 0.6709], ["O", 0.5094, 0.4045, 0.8404], ["N", 0.1058, 0.1792, 0.8441], ["Zr", 0.799, 0.3098, 0.6992], ["Sc", 0.0058, 0.3316, 0.9309], ["O", 0.8289, 0.1843, 0.6667], ["Zr", 0.8442, 0.0377, 0.6911], ["O", 0.6976, 0.0074, 0.7793], ["N", 0.8323, 0.6713, 0.9571], ["Sc", 0.2885, 0.6665, 0.8627], ["O", 0.3051, 0.3465, 0.7864], ["N", 0.0084, 0.0051, 0.9565], ["N", 0.1267, 0.5709, 0.787], ["O", 0.5234, 0.008, 0.9582], ["Sc", 0.6664, 0.6588, 0.9329], ["O", 0.4153, 0.1236, 0.7316], ["Zr", 0.043, 0.4214, 0.7582], ["Zr", 0.6497, 0.1675, 0.9298], ["O", 0.4414, 0.9147, 0.7871], ["O", 0.5167, 0.6934, 0.9062], ["Sc", 0.1891, 0.162, 0.9345], ["Zr", 0.1184, 0.1667, 0.8008], ["Sc", 0.9864, 0.0065, 0.8712], ["O", 0.2362, 0.7914, 0.8387], ["Zr", 0.4452, 0.515, 0.8109], ["O", 0.6807, 0.8508, 0.6698], ["O", 0.3345, 0.3362, 0.8993], ["Sc", 0.3391, 0.9952, 0.8088], ["O", 0.6744, 0.8401, 0.9581], ["O", 0.1763, 0.8312, 0.7873], ["O", 0.9601, 0.9643, 0.7838], ["O", 0.1725, 0.3359, 0.9556], ["O", 0.1329, 0.9929, 0.902], ["O", 0.3336, 0.1607, 0.6721], ["O", 0.1407, 0.0004, 0.7209], ["O", 0.515, 0.6741, 0.7149], ["Zr", 0.0103, 0.6612, 0.6976], ["Zr", 0.0451, 0.6517, 0.8144], ["Sc", 0.1858, 0.3404, 0.873], ["O", 0.7479, 0.1194, 0.7224], ["O", 0.0018, 0.2343, 0.778], ["O", 0.0145, 0.1796, 0.9047], ["Zr", 0.2197, 0.9166, 0.8726], ["O", 0.3286, 0.1652, 0.9586], ["Sc", 0.8467, 0.0082, 0.9361], ["O", 0.792, 0.8876, 0.7239], ["O", 0.9845, 0.6497, 0.9078], ["O", 0.8888, 0.7071, 0.7275], ["O", 0.5117, 0.4958, 0.6724], ["O", 0.6432, 0.6974, 0.8106], ["Sc", 0.865, 0.0466, 0.757], ["Zr", 0.5182, 0.3378, 0.8842], ["O", 0.9091, 0.691, 0.7842], ["O", 0.5006, 0.8164, 0.8485], ["Zr", 0.4126, 0.2573, 0.7636], ["Sc", 0.8501, 0.7829, 0.8198], ["O", 0.9663, 0.487, 0.6705], ["Sc", 0.5729, 0.0738, 0.7524], ["O", 0.8035, 0.9133, 0.8457], ["O", 0.6896, 0.5003, 0.903], ["O", 0.8394, 0.6775, 0.671], ["O", 0.0075, 0.4979, 0.9574], ["O", 0.6643, 0.9963, 0.9085], ["O", 0.661, 0.3235, 0.6703], ["Sc", 0.9953, 0.8345, 0.9347], ["O", 0.1548, 0.8202, 0.6702], ["Zr", 0.8715, 0.4985, 0.8749], ["O", 0.2459, 0.0893, 0.7836], ["Zr", 0.0613, 0.8576, 0.7555], ["O", 0.8189, 0.4107, 0.7889], ["N", 0.3301, 0.6701, 0.9558], ["O", 0.6871, 0.3242, 0.8586], ["Zr", 0.5704, 0.8421, 0.8057], ["N", 0.5068, 0.5149, 0.9557], ["O", 0.8405, 0.1756, 0.9562], ["Sc", 0.3033, 0.9519, 0.7035], ["O", 0.3545, 0.0752, 0.8503], ["O", 0.8322, 0.5851, 0.8371], ["O", 0.6561, 0.3, 0.7315], ["O", 0.3427, 0.3237, 0.7217], ["O", 0.2927, 0.7989, 0.8978], ["Zr", 0.7068, 0.6922, 0.7025], ["O", 0.1504, 0.8126, 0.9571], ["Sc", 0.3502, 0.505, 0.9334], ["Zr", 0.1703, 0.1637, 0.6971], ["O", 0.5815, 0.4435, 0.7818], ["O", 0.0373, 0.8695, 0.847], ["O", 0.4205, 0.6667, 0.7869], ["O", 0.0058, 0.1616, 0.7193], ["O", 0.4641, 0.9697, 0.6707], ["Sc", 0.2896, 0.7402, 0.7623], ["O", 0.4447, 0.8947, 0.7284], ["O", 0.5091, 0.1764, 0.9047], ["O", 0.8294, 0.8597, 0.905], ["O", 0.6793, 0.3199, 0.9598], ["N", 0.9248, 0.4734, 0.7282], ["Zr", 0.6582, 0.3658, 0.8165], ["O", 0.5209, 0.1842, 0.7915], ["O", 0.0455, 0.5388, 0.853], ["O", 0.3149, 0.508, 0.845], ["O", 0.8404, 0.348, 0.9097], ["Sc", 0.4977, 0.8278, 0.6921], ["Zr", 0.3391, 0.5041, 0.7007], ["Sc", 0.5088, 0.836, 0.9377], ["O", 0.6359, 0.5095, 0.723], ["Sc", 0.5172, 0.3253, 0.6982], ["O", 0.1741, 0.4954, 0.9037], ["Zr", 0.7826, 0.5105, 0.753], ["Sc", 0.8271, 0.4991, 0.9413], ["O", 0.0036, 0.0364, 0.6676], ["Zr", 0.1716, 0.6703, 0.9327], ["Sc", 0.6559, 0.8525, 0.8786]]}, "structure_after_r2scan": {"lattice_angstrom": [[9.567, 5.524, 0.0], [-9.567, 5.524, 0.0], [0.0, 0.0, 44.598]], "sites_fractional": [["Ga", 0.9978, 0.4975, 0.6299], ["Ga", 0.1665, 0.8326, 0.6293], ["Ga", 0.003, 0.0025, 0.6269], ["Ga", 0.1718, 0.3356, 0.63], ["Ga", 0.3335, 0.6649, 0.6295], ["Ga", 0.3349, 0.1651, 0.6303], ["Ga", 0.5025, 0.4995, 0.631], ["Ga", 0.668, 0.8342, 0.6275], ["Ga", 0.4959, 0.9984, 0.6304], ["Ga", 0.6674, 0.333, 0.629], ["Ga", 0.8347, 0.6672, 0.6295], ["Ga", 0.8338, 0.1704, 0.6257], ["N", 0.1663, 0.6645, 0.6155], ["N", 0.3318, 0.9993, 0.6149], ["N", 0.1713, 0.1695, 0.6147], ["N", 0.3375, 0.501, 0.6151], ["N", 0.5, 0.8333, 0.6151], ["N", 0.5003, 0.3327, 0.6157], ["N", 0.6674, 0.6664, 0.6153], ["N", 0.8343, 0.0015, 0.6139], ["N", 0.6627, 0.1647, 0.6145], ["N", 0.8327, 0.4999, 0.6147], ["N", 0.0003, 0.8339, 0.6147], ["N", 0.0054, 0.3359, 0.6147], ["Ga", 0.1667, 0.6662, 0.5714], ["Ga", 0.3332, 0.0002, 0.5712], ["Ga", 0.1682, 0.1679, 0.571], ["Ga", 0.3343, 0.5003, 0.5714], ["Ga", 0.4996, 0.8335, 0.5712], ["Ga", 0.4998, 0.3333, 0.5715], ["Ga", 0.6665, 0.6659, 0.5712], ["Ga", 0.8334, 0.9999, 0.5702], ["Ga", 0.6649, 0.1661, 0.5708], ["Ga", 0.8333, 0.5, 0.5711], ["Ga", 0.0001, 0.833, 0.5709], ["Ga", 0.002, 0.3348, 0.5709], ["N", 0.0, 0.5, 0.5565], ["N", 0.1667, 0.8333, 0.5565], ["N", 0.0, 0.0, 0.5565], ["N", 0.1667, 0.3333, 0.5565], ["N", 0.3333, 0.6667, 0.5565], ["N", 0.3333, 0.1667, 0.5565], ["N", 0.5, 0.5, 0.5565], ["N", 0.6667, 0.8333, 0.5565], ["N", 0.5, 0.0, 0.5565], ["N", 0.6667, 0.3333, 0.5565], ["N", 0.8333, 0.6667, 0.5565], ["N", 0.8333, 0.1667, 0.5565], ["Ga", 0.0, 0.5, 0.5126], ["Ga", 0.1667, 0.8333, 0.5126], ["Ga", 0.0, 0.0, 0.5126], ["Ga", 0.1667, 0.3333, 0.5126], ["Ga", 0.3333, 0.6667, 0.5126], ["Ga", 0.3333, 0.1667, 0.5126], ["Ga", 0.5, 0.5, 0.5126], ["Ga", 0.6667, 0.8333, 0.5126], ["Ga", 0.5, 0.0, 0.5126], ["Ga", 0.6667, 0.3333, 0.5126], ["Ga", 0.8333, 0.6667, 0.5126], ["Ga", 0.8333, 0.1667, 0.5126], ["N", 0.1667, 0.6667, 0.4983], ["N", 0.3333, 1.0, 0.4983], ["N", 0.1667, 0.1667, 0.4983], ["N", 0.3333, 0.5, 0.4983], ["N", 0.5, 0.8333, 0.4983], ["N", 0.5, 0.3333, 0.4983], ["N", 0.6667, 0.6667, 0.4983], ["N", 0.8333, 1.0, 0.4983], ["N", 0.6667, 0.1667, 0.4983], ["N", 0.8333, 0.5, 0.4983], ["N", 0.0, 0.8333, 0.4983], ["N", 1.0, 0.3333, 0.4983], ["Ga", 0.1667, 0.6667, 0.4544], ["Ga", 0.3333, 1.0, 0.4544], ["Ga", 0.1667, 0.1667, 0.4544], ["Ga", 0.3333, 0.5, 0.4544], ["Ga", 0.5, 0.8333, 0.4544], ["Ga", 0.5, 0.3333, 0.4544], ["Ga", 0.6667, 0.6667, 0.4544], ["Ga", 0.8333, 1.0, 0.4544], ["Ga", 0.6667, 0.1667, 0.4544], ["Ga", 0.8333, 0.5, 0.4544], ["Ga", 0.0, 0.8333, 0.4544], ["Ga", 1.0, 0.3333, 0.4544], ["N", 0.0, 0.5, 0.4401], ["N", 0.1667, 0.8333, 0.4401], ["N", 0.0, 0.0, 0.4401], ["N", 0.1667, 0.3333, 0.4401], ["N", 0.3333, 0.6667, 0.4401], ["N", 0.3333, 0.1667, 0.4401], ["N", 0.5, 0.5, 0.4401], ["N", 0.6667, 0.8333, 0.4401], ["N", 0.5, 0.0, 0.4401], ["N", 0.6667, 0.3333, 0.4401], ["N", 0.8333, 0.6667, 0.4401], ["N", 0.8333, 0.1667, 0.4401], ["Ga", 0.0, 0.5, 0.3962], ["Ga", 0.1667, 0.8333, 0.3962], ["Ga", 0.0, 0.0, 0.3962], ["Ga", 0.1667, 0.3333, 0.3962], ["Ga", 0.3333, 0.6667, 0.3962], ["Ga", 0.3333, 0.1667, 0.3962], ["Ga", 0.5, 0.5, 0.3962], ["Ga", 0.6667, 0.8333, 0.3962], ["Ga", 0.5, 0.0, 0.3962], ["Ga", 0.6667, 0.3333, 0.3962], ["Ga", 0.8333, 0.6667, 0.3962], ["Ga", 0.8333, 0.1667, 0.3962], ["N", 0.1667, 0.6667, 0.3818], ["N", 0.3333, 1.0, 0.3818], ["N", 0.1667, 0.1667, 0.3818], ["N", 0.3333, 0.5, 0.3818], ["N", 0.5, 0.8333, 0.3818], ["N", 0.5, 0.3333, 0.3818], ["N", 0.6667, 0.6667, 0.3818], ["N", 0.8333, 1.0, 0.3818], ["N", 0.6667, 0.1667, 0.3818], ["N", 0.8333, 0.5, 0.3818], ["N", 0.0, 0.8333, 0.3818], ["N", 1.0, 0.3333, 0.3818], ["H", 0.3333, 1.0, 0.359], ["H", 0.1667, 0.1667, 0.359], ["H", 0.3333, 0.5, 0.359], ["H", 0.5, 0.8333, 0.359], ["H", 0.6667, 0.6667, 0.359], ["H", 0.6667, 0.1667, 0.359], ["H", 0.8333, 0.5, 0.359], ["H", 0.0, 0.8333, 0.359], ["H", 1.0, 0.3333, 0.359], ["Ga", 0.0009, 0.5002, 0.001], ["Ga", 0.1645, 0.8331, 0.9996], ["Ga", 0.0021, 0.0016, 0.9989], ["Ga", 0.1688, 0.333, 0.9991], ["Ga", 0.3317, 0.6646, 0.9989], ["Ga", 0.3333, 0.1677, 0.9991], ["Ga", 0.5003, 0.5001, 0.9977], ["Ga", 0.6672, 0.8319, 0.0013], ["Ga", 0.4996, 0.0006, 0.0006], ["Ga", 0.6631, 0.3304, 0.0016], ["Ga", 0.8315, 0.6696, 0.9996], ["Ga", 0.8322, 0.1672, 0.9999], ["N", 0.1663, 0.6672, 0.0142], ["N", 0.3322, 0.9988, 0.0136], ["N", 0.1667, 0.1681, 0.0145], ["N", 0.3321, 0.4995, 0.014], ["N", 0.4989, 0.8325, 0.0139], ["N", 0.4994, 0.3338, 0.0143], ["N", 0.6653, 0.6663, 0.0151], ["N", 0.8336, 0.0016, 0.014], ["N", 0.6667, 0.1654, 0.0149], ["N", 0.8332, 0.4999, 0.0138], ["N", 0.0003, 0.8344, 0.0145], ["N", 0.0005, 0.3327, 0.0135], ["Ga", 0.1672, 0.6672, 0.058], ["Ga", 0.3329, 1.0, 0.0578], ["Ga", 0.1666, 0.167, 0.0578], ["Ga", 0.3334, 0.4998, 0.0575], ["Ga", 0.4996, 0.8328, 0.0579], ["Ga", 0.4993, 0.3338, 0.0579], ["Ga", 0.6661, 0.666, 0.0582], ["Ga", 0.8339, 0.0003, 0.0579], ["Ga", 0.6669, 0.1664, 0.0585], ["Ga", 0.8334, 0.5006, 0.058], ["Ga", 0.0, 0.8337, 0.0579], ["Ga", 0.0007, 0.3331, 0.0579], ["N", 0.0, 0.5, 0.0726], ["N", 0.1667, 0.8333, 0.0726], ["N", 0.0, 0.0, 0.0726], ["N", 0.1667, 0.3333, 0.0726], ["N", 0.3333, 0.6667, 0.0726], ["N", 0.3333, 0.1667, 0.0726], ["N", 0.5, 0.5, 0.0726], ["N", 0.6667, 0.8333, 0.0726], ["N", 0.5, 0.0, 0.0726], ["N", 0.6667, 0.3333, 0.0726], ["N", 0.8333, 0.6667, 0.0726], ["N", 0.8333, 0.1667, 0.0726], ["Ga", 0.0, 0.5, 0.1165], ["Ga", 0.1667, 0.8333, 0.1165], ["Ga", 0.0, 0.0, 0.1165], ["Ga", 0.1667, 0.3333, 0.1165], ["Ga", 0.3333, 0.6667, 0.1165], ["Ga", 0.3333, 0.1667, 0.1165], ["Ga", 0.5, 0.5, 0.1165], ["Ga", 0.6667, 0.8333, 0.1165], ["Ga", 0.5, 0.0, 0.1165], ["Ga", 0.6667, 0.3333, 0.1165], ["Ga", 0.8333, 0.6667, 0.1165], ["Ga", 0.8333, 0.1667, 0.1165], ["N", 0.1667, 0.6667, 0.1308], ["N", 0.3333, 1.0, 0.1308], ["N", 0.1667, 0.1667, 0.1308], ["N", 0.3333, 0.5, 0.1308], ["N", 0.5, 0.8333, 0.1308], ["N", 0.5, 0.3333, 0.1308], ["N", 0.6667, 0.6667, 0.1308], ["N", 0.8333, 1.0, 0.1308], ["N", 0.6667, 0.1667, 0.1308], ["N", 0.8333, 0.5, 0.1308], ["N", 0.0, 0.8333, 0.1308], ["N", 1.0, 0.3333, 0.1308], ["Ga", 0.1667, 0.6667, 0.1747], ["Ga", 0.3333, 1.0, 0.1747], ["Ga", 0.1667, 0.1667, 0.1747], ["Ga", 0.3333, 0.5, 0.1747], ["Ga", 0.5, 0.8333, 0.1747], ["Ga", 0.5, 0.3333, 0.1747], ["Ga", 0.6667, 0.6667, 0.1747], ["Ga", 0.8333, 1.0, 0.1747], ["Ga", 0.6667, 0.1667, 0.1747], ["Ga", 0.8333, 0.5, 0.1747], ["Ga", 0.0, 0.8333, 0.1747], ["Ga", 1.0, 0.3333, 0.1747], ["N", 0.0, 0.5, 0.1891], ["N", 0.1667, 0.8333, 0.1891], ["N", 0.0, 0.0, 0.1891], ["N", 0.1667, 0.3333, 0.1891], ["N", 0.3333, 0.6667, 0.1891], ["N", 0.3333, 0.1667, 0.1891], ["N", 0.5, 0.5, 0.1891], ["N", 0.6667, 0.8333, 0.1891], ["N", 0.5, 0.0, 0.1891], ["N", 0.6667, 0.3333, 0.1891], ["N", 0.8333, 0.6667, 0.1891], ["N", 0.8333, 0.1667, 0.1891], ["Ga", 0.0, 0.5, 0.2329], ["Ga", 0.1667, 0.8333, 0.2329], ["Ga", 0.0, 0.0, 0.2329], ["Ga", 0.1667, 0.3333, 0.2329], ["Ga", 0.3333, 0.6667, 0.2329], ["Ga", 0.3333, 0.1667, 0.2329], ["Ga", 0.5, 0.5, 0.2329], ["Ga", 0.6667, 0.8333, 0.2329], ["Ga", 0.5, 0.0, 0.2329], ["Ga", 0.6667, 0.3333, 0.2329], ["Ga", 0.8333, 0.6667, 0.2329], ["Ga", 0.8333, 0.1667, 0.2329], ["N", 0.1667, 0.6667, 0.2473], ["N", 0.3333, 1.0, 0.2473], ["N", 0.1667, 0.1667, 0.2473], ["N", 0.3333, 0.5, 0.2473], ["N", 0.5, 0.8333, 0.2473], ["N", 0.5, 0.3333, 0.2473], ["N", 0.6667, 0.6667, 0.2473], ["N", 0.8333, 1.0, 0.2473], ["N", 0.6667, 0.1667, 0.2473], ["N", 0.8333, 0.5, 0.2473], ["N", 0.0, 0.8333, 0.2473], ["N", 1.0, 0.3333, 0.2473], ["H", 0.3333, 1.0, 0.2702], ["H", 0.1667, 0.1667, 0.2702], ["H", 0.3333, 0.5, 0.2702], ["H", 0.5, 0.8333, 0.2702], ["H", 0.6667, 0.6667, 0.2702], ["H", 0.6667, 0.1667, 0.2702], ["H", 0.8333, 0.5, 0.2702], ["H", 0.0, 0.8333, 0.2702], ["H", 1.0, 0.3333, 0.2702], ["O", 0.204, 0.3451, 0.6713], ["N", 0.1605, 0.7745, 0.7292], ["O", 0.23, 0.525, 0.7322], ["O", 0.3493, 0.6583, 0.6711], ["O", 0.4996, 0.4015, 0.8411], ["N", 0.0961, 0.177, 0.845], ["Zr", 0.802, 0.3051, 0.6992], ["Sc", 0.9985, 0.3293, 0.9311], ["O", 0.83, 0.1802, 0.6669], ["Zr", 0.8467, 0.034, 0.6911], ["O", 0.6916, 0.0022, 0.7791], ["N", 0.8258, 0.6686, 0.9575], ["Sc", 0.2791, 0.6661, 0.8618], ["O", 0.2926, 0.3396, 0.7871], ["N", 0.0022, 0.0033, 0.9568], ["N", 0.1218, 0.5614, 0.7863], ["O", 0.5199, 0.0068, 0.9587], ["Sc", 0.6604, 0.6568, 0.9328], ["O", 0.4167, 0.1273, 0.7314], ["Zr", 0.0541, 0.4168, 0.7563], ["Zr", 0.6423, 0.1651, 0.9294], ["O", 0.4353, 0.9105, 0.7873], ["O", 0.5099, 0.6905, 0.9069], ["Sc", 0.1837, 0.1609, 0.9341], ["Zr", 0.1087, 0.1597, 0.8017], ["Sc", 0.9752, 0.0038, 0.8715], ["O", 0.22, 0.7853, 0.8385], ["Zr", 0.4358, 0.5108, 0.8112], ["O", 0.683, 0.8497, 0.67], ["O", 0.3247, 0.3349, 0.8999], ["Sc", 0.3301, 0.9874, 0.8089], ["O", 0.67, 0.8397, 0.9588], ["O", 0.167, 0.8214, 0.787], ["O", 0.9519, 0.9588, 0.7843], ["O", 0.1665, 0.3347, 0.9561], ["O", 0.1238, 0.9898, 0.9023], ["O", 0.3351, 0.1594, 0.6726], ["O", 0.1411, 0.0039, 0.7221], ["O", 0.5215, 0.6772, 0.7152], ["Zr", 0.0111, 0.6593, 0.6974], ["Zr", 0.0316, 0.637, 0.8128], ["Sc", 0.1764, 0.3402, 0.8729], ["O", 0.7435, 0.1089, 0.7221], ["O", 0.9952, 0.2284, 0.7779], ["O", 0.0051, 0.1754, 0.9055], ["Zr", 0.2075, 0.9128, 0.8721], ["O", 0.3218, 0.1656, 0.959], ["Sc", 0.8409, 0.0072, 0.936], ["O", 0.7998, 0.8856, 0.7238], ["O", 0.9754, 0.6454, 0.9079], ["O", 0.8873, 0.6999, 0.7277], ["O", 0.5161, 0.4976, 0.6729], ["O", 0.6325, 0.691, 0.8128], ["Sc", 0.8595, 0.0425, 0.757], ["Zr", 0.509, 0.3359, 0.8846], ["O", 0.9007, 0.6872, 0.7842], ["O", 0.4897, 0.8143, 0.8487], ["Zr", 0.4013, 0.2524, 0.7642], ["Sc", 0.8423, 0.7783, 0.8203], ["O", 0.9693, 0.4846, 0.6709], ["Sc", 0.5698, 0.0703, 0.7526], ["O", 0.7922, 0.9102, 0.8461], ["O", 0.68, 0.4974, 0.9038], ["O", 0.8415, 0.6756, 0.6709], ["O", 0.0005, 0.4961, 0.9577], ["O", 0.6556, 0.9931, 0.9089], ["O", 0.6633, 0.3217, 0.6709], ["Sc", 0.9892, 0.8325, 0.9348], ["O", 0.1552, 0.8204, 0.6703], ["Zr", 0.8631, 0.4961, 0.8745], ["O", 0.2372, 0.0826, 0.7843], ["Zr", 0.055, 0.8543, 0.7556], ["O", 0.8138, 0.4165, 0.7915], ["N", 0.3226, 0.6692, 0.956], ["O", 0.6776, 0.3223, 0.859], ["Zr", 0.5647, 0.8383, 0.8063], ["N", 0.4999, 0.517, 0.9565], ["O", 0.8348, 0.1734, 0.9568], ["Sc", 0.303, 0.9522, 0.7034], ["O", 0.3454, 0.0702, 0.8501], ["O", 0.8247, 0.5861, 0.8382], ["O", 0.6622, 0.2949, 0.7318], ["O", 0.3429, 0.3245, 0.7221], ["O", 0.2802, 0.7942, 0.8972], ["Zr", 0.7083, 0.6877, 0.7026], ["O", 0.1427, 0.809, 0.9575], ["Sc", 0.344, 0.5028, 0.9331], ["Zr", 0.1717, 0.1647, 0.6974], ["O", 0.5685, 0.4367, 0.7821], ["O", 0.0264, 0.8715, 0.8475], ["O", 0.4148, 0.6634, 0.7875], ["O", 0.0072, 0.1665, 0.719], ["O", 0.4673, 0.9715, 0.6711], ["Sc", 0.285, 0.7375, 0.762], ["O", 0.4412, 0.8934, 0.7286], ["O", 0.4996, 0.1748, 0.9054], ["O", 0.82, 0.8561, 0.9055], ["O", 0.6743, 0.3174, 0.9601], ["N", 0.9286, 0.4687, 0.7289], ["Zr", 0.6443, 0.3602, 0.8169], ["O", 0.5127, 0.1793, 0.7918], ["O", 0.0347, 0.5305, 0.8526], ["O", 0.3078, 0.5066, 0.8457], ["O", 0.8321, 0.3443, 0.91], ["Sc", 0.5018, 0.8309, 0.6927], ["Zr", 0.3473, 0.5067, 0.7003], ["Sc", 0.5039, 0.8339, 0.9385], ["O", 0.6351, 0.5038, 0.7236], ["Sc", 0.5189, 0.3189, 0.6994], ["O", 0.1647, 0.4924, 0.9045], ["Zr", 0.7828, 0.5034, 0.7532], ["Sc", 0.8194, 0.4959, 0.9408], ["O", 0.0072, 0.0351, 0.6679], ["Zr", 0.1639, 0.6672, 0.9324], ["Sc", 0.6452, 0.8491, 0.8787]]}, "definitions": "The barrier for holes is the channel's valence edge less the insulator's, and that for electrons is the insulator's conduction edge less the channel's. By our own rule, the glass's valence edge passes over one filled level for every 20 anions, which in oxides usually puts it 0.2 to 0.7 eV under the highest, and with nitrogen can put it further. Its conduction edge passes over up to as many empty levels that are spread over fewer than ten atoms.", "run_times": ["r²SCAN and HSE06 on the channel's crystal (4 atoms): 11 s on 16 vCPUs (Intel Xeon).", "melt, quench and vibrations of the glass with PET-MAD, 6 runs (101 atoms): 1,483 to 1,825 s each on 4 vCPUs (AMD EPYC, Intel Xeon).", "r²SCAN relaxation of the glass in the DFT code, 6 runs (101 atoms): 149 to 513 s each on 16 vCPUs (AMD EPYC, Intel Xeon).", "levels of the glass in the DFT code, once with HSE06 and twice with dielectric-dependent PBE0, 6 runs (101 atoms): 210 to 530 s each on 16 vCPUs (AMD EPYC, Intel Xeon).", "melt and quench of the insulator on the channel with PET-MAD, 10 runs (283 atoms): 1,057 to 1,893 s each on 16 vCPUs (AMD EPYC, Intel Xeon).", "r²SCAN relaxation of the stack in the DFT code, 10 runs (373 atoms): 391 to 630 s each on 16 vCPUs (AMD EPYC, Intel Xeon)."]}